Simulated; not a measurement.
{"material": "amorphous SiO₂/largely crystalline HfO₂ with an oxide layer of 50% Ba and 50% P", "family": "dipole layers between amorphous silica and largely crystalline hafnia", "design": {"dopant": "P", "codopant": "Ba", "share": 50}, "added_cations_1e14_per_cm2": {"Ba": 3.63, "P": 3.63}, "method": "Learned potentials made this structure. NEP89 quenched the two films, and PET-MAD relaxed them, and then, with every mass set to 25 u, melted the middle of the stack at 5000 K, held it at 3200 K for 4.5 ps, cooled it to 1400 K in 9 ps and then to 100 K, and relaxed it. r²SCAN at 500 eV (PAW, Γ point, dipole correction) then relaxed it for up to 12 steps, towards 0.12 eV/Å. Atoms tagged 0 stayed where the potentials put them, and those tagged 2 moved as one body. The undoped stacks' and crystalline oxides' values were calculated beforehand in the DFT code, with the same PAW files. A threshold shift is the vacuum step of a blank, which is the same stack with a layer of HfO₂, less this stack's. In trials with P alone, no chain of bonds joined the silica to the hafnia in 3 of 16 cells. The shift of such a cell is that of two separate faces with the oxide between them, and not of a bonded gate stack.", "check_against_measurements": "This method missed its check: for six elements, differences between mean shifts were 0.32 V off, where 0.25 was allowed and predicting no change gives 0.44. That supports a large change's direction, and not its size. The other quantities are unchecked. No measured shift was compared for Ba. No measured shift was compared for P.", "limits": "There is no silicon channel, gate metal or fixed charge, and the layer was put at the interface by hand. The potentials have no explicit long-range electrostatics. PET-MAD's energies favour large dipoles more than r²SCAN's do, so it probably exaggerates differences between layers. The slab's free faces can set its gap. The melt's height is fixed by an assumed volume for each oxide, which the added thickness mostly repeats.", "note": "This is one small glass. Its step scatters from glass to glass by 0.6 to 1.2 V, depending on the layer, so only the mean of many is a prediction. A state's shares are as the DFT code divides it among the atoms, and another division would give other shares.", "zero_of_the_shifts": "The blank only adds HfO₂ to HfO₂, which should shift nothing, yet its vacuum step lies 0.26 ± 0.05 V from that of the stack with no layer, for an unknown cause. So the zero of these shifts is unsure by about that much, and those from the blank were mostly more negative than the measured ones.", "threshold_shift_of_all_cells_V": {"mean": -0.84, "standard_error": 0.082, "cells": 128, "mean_from_the_stack_with_no_layer": -0.575}, "r2SCAN": {"vacuum_step_hafnia_less_silica_eV": 1.318, "slab_gap_eV": 3.904, "highest_filled_state_shares": {"Si": 0.0, "O": 0.95, "Hf": 0.05, "Ba": 0.0, "P": 0.0}, "lowest_empty_state_shares": {"Si": 0.25, "O": 0.7, "Hf": 0.0, "Ba": 0.04, "P": 0.0}, "threshold_shift_V": -1.714, "largest_force_left_eV_per_angstrom": 0.066, "dopants": {"Ba": {"effective_coordination_number": 4.94, "oxygen_bond_angstrom": 2.724, "share_of_its_oxygens_on_Si": 0.32, "share_of_its_oxygens_on_Hf": 0.53}, "P": {"effective_coordination_number": 3.96, "oxygen_bond_angstrom": 1.538, "share_of_its_oxygens_on_Si": 0.06, "share_of_its_oxygens_on_Hf": 0.69}}, "Si_O_Si_bridges": 45, "oxygens_on_one_Si": 6, "O_O_bonds": 0}, "structure_from_the_learned_potentials": {"cell_angstrom": [10.5, 10.5, 31.0], "elements": "Si O O Si Si Si Si O O Si Si O Si O O O O O O Si O O Si O O O O Si O Si O Si O O O O O O Si O O O Si O Si O Si Si O Si O Si Si O O Si O O O O O O O Si O Si O O O O O O O O O O Hf O O O O O O Hf Hf O Hf Hf Hf Hf O Hf O O Hf Hf Hf O O O O O O Hf Hf O O O O O O O Hf O O Hf O O O O O Hf O Hf O O O O O O O Hf O Hf O Hf Hf O O O Hf O Hf Hf O O O Ba O Ba O O O O O Ba O Ba O P O O P O P P", "tags": "1110011111001010100011011001101010001010101110000111001010011011011101011112112112111111121112112111212211211121221112212111221212211211211122111111111111111111111111", "positions_angstrom": [[1.507, 1.803, 14.52], [4.926, 5.047, 10.559], [3.362, 7.955, 10.843], [3.596, 3.694, 6.637], [5.059, 10.08, 8.457], [8.013, 3.713, 12.388], [3.185, 5.942, 13.528], [9.772, 10.433, 12.343], [2.372, 0.616, 15.061], [1.955, 7.446, 11.379], [6.963, 6.134, 8.224], [6.933, 4.547, 8.515], [9.876, 9.43, 11.061], [4.485, 0.013, 5.246], [6.377, 4.036, 12.57], [4.47, 0.942, 7.761], [1.977, 2.101, 12.944], [0.477, 1.61, 7.904], [4.698, 9.013, 7.309], [1.615, 8.083, 7.096], [4.688, 6.192, 12.965], [10.07, 5.681, 9.404], [4.222, 6.594, 6.59], [0.712, 3.936, 11.476], [8.156, 3.672, 10.741], [10.227, 4.294, 7.246], [6.672, 10.283, 8.623], [4.343, 9.192, 11.243], [1.584, 3.148, 15.461], [5.058, 1.201, 6.244], [8.205, 2.124, 12.833], [3.952, 9.093, 5.845], [9.973, 10.337, 9.737], [4.401, 7.62, 5.309], [2.312, 8.982, 5.887], [0.42, 6.954, 7.023], [2.082, 7.04, 12.963], [8.428, 6.353, 7.522], [4.434, 3.655, 9.786], [5.656, 6.439, 7.332], [0.655, 8.436, 11.29], [4.059, 3.789, 8.184], [2.167, 3.381, 11.987], [3.29, 3.037, 10.82], [7.251, 3.262, 9.453], [4.502, 2.638, 5.793], [7.608, 0.792, 7.724], [0.862, 3.185, 7.721], [8.03, 2.126, 8.596], [7.099, 7.76, 10.9], [10.333, 1.561, 14.384], [0.775, 4.886, 10.147], [9.959, 5.845, 7.762], [2.048, 3.235, 6.621], [8.566, 8.44, 11.176], [10.395, 0.1, 8.158], [6.926, 7.24, 9.401], [1.39, 3.783, 9.148], [3.802, 5.15, 5.988], [4.327, 10.034, 9.855], [3.827, 9.966, 12.487], [8.996, 0.065, 7.295], [2.783, 4.516, 12.921], [5.695, 5.402, 11.975], [0.916, 9.347, 7.897], [9.168, 0.968, 13.426], [5.768, 2.699, 9.906], [5.925, 8.739, 11.367], [6.688, 1.162, 6.408], [1.768, 6.09, 10.527], [2.917, 7.122, 7.505], [8.932, 4.654, 13.263], [6.668, 8.366, 21.718], [4.837, 7.636, 19.692], [6.61, 3.248, 18.699], [6.808, 0.289, 25.754], [2.8, 4.466, 16.382], [9.745, 4.093, 18.806], [8.738, 6.066, 24.113], [1.449, 3.682, 21.102], [2.705, 4.058, 18.448], [10.002, 4.025, 23.372], [2.967, 9.553, 19.215], [6.471, 1.273, 18.18], [9.787, 7.755, 20.101], [4.717, 4.04, 17.125], [1.042, 4.812, 19.494], [2.827, 7.935, 20.461], [0.387, 2.409, 22.457], [5.336, 5.866, 24.623], [9.203, 7.605, 22.048], [5.562, 2.311, 22.717], [8.12, 0.122, 14.356], [3.648, 9.457, 24.581], [2.946, 0.848, 20.006], [10.401, 5.939, 22.825], [7.674, 7.644, 23.407], [4.055, 2.759, 21.151], [7.624, 4.908, 20.89], [3.909, 0.208, 21.711], [6.72, 4.867, 25.597], [5.859, 7.835, 17.395], [0.44, 7.567, 23.877], [5.568, 9.908, 24.563], [7.844, 8.47, 17.766], [1.271, 1.247, 18.838], [7.482, 2.732, 23.664], [6.283, 6.164, 22.858], [7.852, 7.38, 19.458], [3.573, 7.81, 22.236], [2.06, 2.529, 23.498], [9.555, 9.274, 18.55], [2.812, 0.601, 23.326], [6.134, 7.936, 24.733], [0.832, 5.375, 16.79], [7.095, 10.227, 21.074], [0.927, 8.547, 21.035], [6.453, 0.321, 22.946], [4.694, 4.153, 23.6], [0.663, 6.98, 18.598], [3.581, 6.597, 25.125], [3.156, 4.474, 22.101], [6.738, 9.959, 19.117], [10.073, 0.665, 19.505], [8.616, 9.323, 24.024], [9.96, 0.857, 23.468], [4.534, 1.65, 18.805], [8.973, 2.453, 25.703], [9.091, 9.951, 21.026], [1.909, 5.692, 23.091], [4.528, 1.343, 24.15], [8.245, 3.344, 19.943], [4.422, 3.49, 14.912], [8.25, 0.982, 24.584], [8.561, 1.575, 18.48], [10.296, 9.371, 22.804], [8.374, 4.108, 24.798], [9.579, 2.157, 20.854], [1.36, 0.806, 21.466], [2.472, 5.98, 20.408], [2.531, 7.724, 23.881], [1.527, 9.656, 23.629], [6.324, 6.4, 20.83], [4.679, 3.768, 19.277], [6.803, 4.33, 15.626], [7.312, 10.339, 16.729], [9.234, 6.81, 16.969], [4.908, 1.43, 13.303], [0.858, 7.823, 16.123], [9.239, 3.532, 16.347], [4.767, 5.059, 20.914], [3.628, 6.698, 17.654], [6.034, 2.043, 16.256], [10.315, 5.875, 20.776], [7.801, 8.408, 15.452], [3.215, 9.093, 16.215], [6.986, 6.413, 11.82], [9.449, 6.972, 13.933], [5.755, 5.676, 18.709], [4.977, 6.943, 18.29], [5.755, 9.864, 14.781], [6.75, 1.778, 20.89], [5.588, 3.51, 15.93], [3.084, 5.998, 15.112], [7.158, 9.792, 15.276], [0.282, 6.819, 17.087]]}, "structure_after_r2SCAN": {"cell_angstrom": [10.5, 10.5, 31.0], "elements": "Si O O Si Si Si Si O O Si Si O Si O O O O O O Si O O Si O O O O Si O Si O Si O O O O O O Si O O O Si O Si O Si Si O Si O Si Si O O Si O O O O O O O Si O Si O O O O O O O O O O Hf O O O O O O Hf Hf O Hf Hf Hf Hf O Hf O O Hf Hf Hf O O O O O O Hf Hf O O O O O O O Hf O O Hf O O O O O Hf O Hf O O O O O O O Hf O Hf O Hf Hf O O O Hf O Hf Hf O O O Ba O Ba O O O O O Ba O Ba O P O O P O P P", "tags": "1110011111001010100011011001101010001010101110000111001010011011011101011112112112111111121112112111212211211121221112212111221212211211211122111111111111111111111111", "positions_angstrom": [[1.514, 1.724, 14.485], [4.945, 5.012, 10.566], [3.456, 7.863, 10.779], [3.596, 3.694, 6.637], [5.059, 10.08, 8.457], [8.02, 3.63, 12.395], [3.213, 5.901, 13.506], [9.799, 10.356, 12.329], [2.426, 0.549, 14.986], [2.025, 7.426, 11.333], [6.963, 6.134, 8.224], [6.933, 4.547, 8.515], [9.922, 9.384, 11.037], [4.485, 0.013, 5.246], [6.391, 3.978, 12.564], [4.47, 0.942, 7.761], [1.949, 2.064, 12.902], [0.477, 1.61, 7.904], [4.698, 9.013, 7.309], [1.615, 8.083, 7.096], [4.729, 6.155, 12.972], [10.071, 5.678, 9.401], [4.222, 6.594, 6.59], [0.723, 3.956, 11.473], [8.158, 3.639, 10.739], [10.227, 4.294, 7.246], [6.672, 10.283, 8.623], [4.381, 9.129, 11.223], [1.594, 3.064, 15.412], [5.058, 1.201, 6.244], [8.228, 2.036, 12.805], [3.952, 9.093, 5.845], [9.98, 10.326, 9.728], [4.401, 7.62, 5.309], [2.312, 8.982, 5.887], [0.42, 6.954, 7.023], [2.124, 7.0, 12.907], [8.428, 6.353, 7.522], [4.436, 3.634, 9.789], [5.656, 6.439, 7.332], [0.737, 8.432, 11.204], [4.059, 3.789, 8.184], [2.17, 3.35, 11.97], [3.275, 3.007, 10.781], [7.245, 3.256, 9.456], [4.502, 2.638, 5.793], [7.608, 0.792, 7.724], [0.862, 3.185, 7.721], [8.03, 2.126, 8.596], [7.136, 7.725, 10.904], [10.347, 1.439, 14.375], [0.786, 4.891, 10.142], [9.959, 5.845, 7.762], [2.048, 3.235, 6.621], [8.624, 8.374, 11.128], [10.395, 0.1, 8.158], [6.919, 7.233, 9.397], [1.39, 3.783, 9.148], [3.802, 5.15, 5.988], [4.341, 10.006, 9.853], [3.78, 9.852, 12.454], [8.996, 0.065, 7.295], [2.826, 4.48, 12.875], [5.724, 5.354, 11.983], [0.916, 9.347, 7.897], [9.171, 0.872, 13.419], [5.767, 2.674, 9.872], [5.981, 8.736, 11.361], [6.688, 1.162, 6.408], [1.797, 6.086, 10.465], [2.917, 7.122, 7.505], [8.954, 4.559, 13.262], [6.672, 8.144, 21.656], [4.812, 7.429, 19.633], [6.587, 3.052, 18.66], [6.81, 0.071, 25.704], [2.815, 4.377, 16.353], [9.731, 3.902, 18.766], [8.74, 5.847, 24.063], [1.448, 3.456, 21.054], [2.681, 3.869, 18.394], [10.004, 3.807, 23.322], [2.97, 9.356, 19.152], [6.453, 1.089, 18.128], [9.764, 7.542, 20.062], [4.71, 3.871, 17.103], [1.03, 4.592, 19.483], [2.809, 7.728, 20.417], [0.378, 2.192, 22.421], [5.338, 5.647, 24.573], [9.202, 7.393, 22.006], [5.573, 2.099, 22.679], [8.116, 0.009, 14.315], [3.651, 9.239, 24.531], [2.94, 0.646, 19.98], [10.399, 5.726, 22.79], [7.677, 7.425, 23.357], [4.044, 2.523, 21.1], [7.613, 4.706, 20.827], [3.916, -0.043, 21.653], [6.722, 4.649, 25.547], [5.826, 7.629, 17.337], [0.442, 7.348, 23.827], [5.57, 9.69, 24.513], [7.806, 8.294, 17.734], [1.253, 1.015, 18.793], [7.484, 2.514, 23.614], [6.288, 5.94, 22.803], [7.839, 7.178, 19.387], [3.572, 7.583, 22.177], [2.062, 2.31, 23.448], [9.525, 9.073, 18.495], [2.814, 0.382, 23.276], [6.136, 7.718, 24.683], [0.828, 5.242, 16.682], [7.068, 10.004, 21.025], [0.911, 8.36, 20.966], [6.456, 0.103, 22.896], [4.696, 3.934, 23.55], [0.625, 6.786, 18.544], [3.584, 6.379, 25.075], [3.146, 4.233, 22.092], [6.721, 9.764, 19.05], [10.04, 0.457, 19.45], [8.619, 9.105, 23.974], [9.963, 0.639, 23.418], [4.515, 1.44, 18.742], [8.975, 2.234, 25.653], [9.061, 9.743, 20.975], [1.911, 5.473, 23.041], [4.531, 1.125, 24.1], [8.228, 3.132, 19.898], [4.405, 3.425, 14.877], [8.252, 0.763, 24.534], [8.546, 1.388, 18.423], [10.299, 9.157, 22.762], [8.377, 3.89, 24.748], [9.578, 1.951, 20.803], [1.378, 0.598, 21.436], [2.446, 5.791, 20.345], [2.534, 7.506, 23.831], [1.529, 9.437, 23.579], [6.295, 6.186, 20.79], [4.65, 3.556, 19.237], [6.795, 4.163, 15.6], [7.279, 10.182, 16.669], [9.219, 6.611, 16.878], [4.821, 1.277, 13.423], [0.826, 7.706, 16.112], [9.231, 3.42, 16.325], [4.737, 4.84, 20.872], [3.612, 6.468, 17.605], [5.963, 1.881, 16.188], [10.311, 5.674, 20.739], [7.818, 8.271, 15.384], [3.125, 9.018, 16.375], [7.009, 6.37, 11.801], [9.521, 6.869, 13.979], [5.744, 5.472, 18.665], [4.963, 6.728, 18.24], [5.767, 9.687, 14.702], [6.754, 1.568, 20.832], [5.569, 3.368, 15.9], [3.069, 5.931, 15.079], [7.16, 9.642, 15.218], [0.259, 6.656, 17.036]]}, "run_times": ["melt and quench of 2 cells with the learned potential PET-MAD, 64 runs (166 atoms): 2,567 to 7,205 s each on 4 vCPUs (AMD EPYC, Intel Xeon).", "r²SCAN relaxation, 128 runs (166 atoms): 124 to 1,775 s each on 16 vCPUs (AMD EPYC, Intel Xeon).", "HSE06 single point, 4 runs (166 atoms): 391 to 830 s each on 16 vCPUs (AMD EPYC)."]}